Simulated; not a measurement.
{"material": "amorphous Al₃₂P₂₃Si₂₃B₂₂ oxide", "nominal_atomic_percent": {"Al": 11.25, "B": 7.73, "O": 64.85, "P": 8.08, "Si": 8.08}, "how_its_cells_were_made": "The learned potential PET-MAD-S 1.6 cooled 6 melts of about 100 atoms (starting temperature 3400 to 4400 K) at 93 to 120 K/ps, with its pressure corrected to DFT's, to 45% of their starting temperature, and then to 300 K in a few ps. VASP, in r²SCAN+rVV10 without spin, then relaxed each glass's atoms and volume at 0 K. Springs kept the hot anions from pairing. So fast a quench leaves more disorder than a real glass has, and the composition may really crystallise or unmix.", "cell": "Number 3 of 6. One cell's values scatter about the glass's.", "atoms_in_the_cell": {"Al": 10, "B": 8, "O": 63, "P": 8, "Si": 8}, "structure": {"method": "A learned potential's quench, last relaxed in r²SCAN+rVV10 by our DFT code.", "cubic_cell_side_angstrom": 11.086, "positions_angstrom": {"Al": [[2.42, 10.56, 2.87], [3.43, 3.65, 5.04], [10.68, 6.5, 10.94], [2.46, 6.05, 11.01], [2.43, 8.88, 6.79], [9.11, 8.78, 8.65], [4.46, 10.83, 7.3], [7.99, 0.07, 10.78], [8.23, 1.99, 1.95], [10.77, 1.73, 8.09]], "B": [[7.73, 0.57, 4.22], [10.69, 6.59, 2.86], [5.73, 3.02, 0.7], [10.83, 2.77, 2.72], [10.17, 9.32, 10.71], [9.0, 6.33, 7.13], [6.73, 9.51, 4.63], [4.48, 5.11, 1.32]], "O": [[8.18, 5.45, 7.89], [9.21, 5.93, 5.85], [9.52, 7.42, 7.65], [9.72, 2.93, 2.04], [7.61, 9.15, 5.67], [6.98, 10.55, 3.83], [4.2, 1.47, 7.74], [2.96, 0.79, 10.03], [10.15, 8.05, 10.11], [0.98, 3.23, 2.24], [5.0, 2.54, 10.67], [3.23, 7.92, 4.22], [3.93, 10.31, 3.72], [8.61, 0.35, 5.35], [4.89, 2.93, 5.59], [7.93, 3.6, 9.48], [5.42, 8.03, 10.18], [7.4, 1.19, 9.53], [2.58, 3.41, 9.79], [2.65, 10.38, 7.76], [9.38, 10.0, 7.28], [2.6, 7.3, 7.34], [0.05, 3.21, 8.88], [10.55, 5.49, 3.64], [3.81, 6.06, 9.89], [0.53, 0.47, 8.89], [5.23, 9.89, 8.58], [6.64, 2.64, 7.57], [5.11, 3.93, 1.53], [7.74, 1.72, 3.61], [2.47, 9.71, 1.41], [5.33, 6.17, 0.93], [3.25, 5.22, 5.71], [9.11, 5.66, 10.26], [3.14, 5.29, 1.32], [1.85, 2.83, 5.37], [9.87, 9.38, 4.81], [10.4, 6.61, 1.57], [3.96, 9.46, 6.04], [8.62, 0.5, 1.18], [2.19, 1.18, 2.98], [0.9, 10.11, 3.68], [1.83, 9.52, 9.94], [2.91, 2.35, 1.01], [0.07, 1.47, 6.37], [11.02, 9.62, 0.62], [7.37, 8.6, 8.78], [5.68, 8.65, 4.45], [5.8, 0.41, 6.26], [0.9, 5.32, 10.32], [1.44, 7.45, 0.28], [10.89, 2.1, 3.98], [6.97, 2.62, 0.94], [6.62, 10.07, 10.7], [0.96, 8.88, 5.81], [9.28, 10.11, 10.01], [0.1, 7.77, 3.56], [10.65, 3.81, 5.71], [9.03, 1.98, 7.88], [6.59, 5.67, 9.76], [1.76, 4.88, 7.85], [0.79, 6.14, 5.84], [3.27, 3.41, 3.28]], "P": [[6.18, 9.2, 9.53], [7.99, 5.17, 9.39], [7.74, 2.29, 8.58], [8.89, 10.02, 5.86], [4.16, 9.02, 4.52], [2.38, 2.57, 2.41], [0.29, 8.99, 4.46], [0.38, 2.54, 5.35]], "Si": [[3.41, 2.26, 10.53], [10.6, 5.39, 5.26], [5.26, 6.45, 10.43], [1.97, 10.93, 9.16], [2.19, 5.9, 6.67], [1.28, 4.15, 9.17], [1.48, 9.07, 0.36], [5.36, 1.91, 6.71]]}}, "density": {"method": "The volume that VASP's r²SCAN+rVV10 gave after the learned potential's quench.", "known_error": "It was 4% from the measured density (root mean square) in 45 oxide glasses and dense films.", "g_per_cm3": 2.24}, "thermal_conductivity": {"method": "Calculated by the harmonic theory of Allen and Feldman, in r²SCAN+rVV10 without spin, by our plane-wave PAW DFT code. That relaxed the cell's atoms again at its volume, to 0.003 eV/Å, and found its force constants by perturbation theory, at 500 eV and Γ. They were interpolated to 4×4×4 wavevectors, with the long-ranged forces of the Born charges. A mode's diffusivity sums its couplings to the others by the heat flux, and we gave that sum's delta function a Gaussian's standard deviation of 1.7 meV, which is four spacings of the lower half of the modes. The modes have Bose–Einstein statistics, and the structure is frozen at every temperature. Anharmonicity, the long free paths of sound waves, any electrons' heat and a film's interfaces are left out.", "known_error": "It usually reads low, and it failed its check on films. For about 55 bulk oxide glasses at room temperature, it gave a median 0.8 of the measured value, and 0.65 to 1.1 for eight in ten. About a quarter of those were measured as diffusivities, which we multiplied by our own heat capacities. For 19 oxide and nitride films the median was 0.8 too, but that range was 0.5 to 1.6, and it predicted the changes between one laboratory's films no better than assuming none. In–Zn and In–Ga–Zn oxides read 0.45 to 0.75, and no oxide of Hf or Zr could be checked. Other temperatures are nearly unchecked, and the cold values can be much lower still, as Si₃N₄'s was at 100 K.", "at_300_k_w_per_m_k": 0.77, "along_x_y_and_z_at_300_k_w_per_m_k": [0.802, 0.772, 0.734], "by_temperature_w_per_m_k": {"100 K": 0.406, "150 K": 0.546, "200 K": 0.644, "250 K": 0.716, "300 K": 0.77, "400 K": 0.844, "500 K": 0.892, "600 K": 0.924}}, "dielectric_response": {"method": "Perturbation theory in r²SCAN+rVV10 by our DFT code, on a shifted 2×2×2 mesh, with the ions' part from the harmonic modes at Γ. One soft mode can dominate that part in a cell.", "known_error": "These weren't themselves checked against measurements. In 356 oxide cells both constants were a median 2% above those of a method in VASP, whose static constant erred by about 25% against measured oxides. That one was 1.6 to 1.8 times too high for five of nine films with much La or Zr, and only 0.4 to 0.6 of the four highest measured constants, those of Nb₂O₅, SrTa₂O₆, LaLuO₃ and a bismuth borate.", "electronic_dielectric_constant": 2.2, "static_dielectric_constant": 4.29, "mean_born_charges_e": {"Al": 2.77, "B": 2.19, "O": -1.57, "P": 3.58, "Si": 3.17}}, "run_times": ["r²SCAN+rVV10 relaxation, perturbation theory with a field and Allen–Feldman sums in our DFT code (97 atoms): 425 s on 16 vCPUs (AMD EPYC)."]}